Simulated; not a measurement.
{"formula": "RhPt9Cu2", "space_group": "P4/mmm", "property": "electric field gradients and quadrupole couplings", "method": {"name": "r²SCAN", "program": "dft", "known_error": "These runs use the DFT code's usual PAW data, as the ground state did."}, "notes": ["The gradients are for atoms at rest. Vzz is the tensor's principal value of largest size. A coupling is the size of eQVzz/h, for the isotope's tabulated quadrupole moment Q (Stone, IAEA, INDC(NDS)-0833, 2021). A site's number counts its element's sites in the structure's order.", "Spin–orbit coupling is left out, which can move the gradients at and beside Pt. In our tests it moved some heavy elements' by next to nothing, and Bi's in Bi₂Se₃ by over half.", "The gradients are those of the magnetic state, whose order, uneven filling of the orbitals or slight distortion can give a site a gradient or an asymmetry that the structure's symmetry forbids. Where it makes a site's atoms differ, the largest is given. An NQR line leaves out the hyperfine field of that order, which would split it.", "The remaining notes are on the crystal's structure and ground state.", "The magnetic orders were compared without spin–orbit coupling, which is strong on Rh, and can change which is lowest.", "r²SCAN can give a metal moments that are too large, or that the real one lacks, and can choose the wrong order."], "caution": "Some of these results are doubtful; see the notes after them.", "structure": {"cell": {"a": 3.881, "c": 11.639}, "sites": [["Rh", "1a", 0, 0, 0], ["Pt", "1c", 0.5, 0.5, 0], ["Pt", "2e", 0, 0.5, 0.5], ["Pt", "2h", 0.5, 0.5, 0.3358], ["Pt", "4i", 0, 0.5, 0.1698], ["Cu", "2g", 0, 0, 0.3347]], "relaxed_in": "r²SCAN", "starting_structure": "a calculated one from the Alexandria database"}, "values": {"sites": {"Rh": {"Vzz_1e21_V_per_m2": null}, "Pt1": {"Vzz_1e21_V_per_m2": -1.7, "asymmetry": 0.0, "Vzz_axis": "along c"}, "Pt2": {"Vzz_1e21_V_per_m2": -3.35, "asymmetry": 0.41, "Vzz_axis": "at right angles to c"}, "Pt3": {"Vzz_1e21_V_per_m2": -2.22, "asymmetry": 0.0, "Vzz_axis": "along c"}, "Pt4": {"Vzz_1e21_V_per_m2": 0.96, "asymmetry": 0.86, "Vzz_axis": "along c"}, "Cu": {"Vzz_1e21_V_per_m2": 0.35, "asymmetry": 0.0, "isotope": "63Cu", "quadrupole_coupling_size_MHz": 1.85, "highest_NQR_line_MHz": 0.925}}}, "ground_state": {"method": "r²SCAN", "program": "dft", "energy_above_hull_meV_per_atom": 4, "magnetic_order": "antiferromagnetic"}, "notes_on_the_results": {"notes": ["In 10²¹ V/m², Vzz comes out as +0.23 (asymmetry 0.00) at Rh. That isn't given as a value, since it changes much with the k-points.", "At Pt1, a coarser mesh of k-points changes the gradient by 8%.", "At Pt2, a coarser mesh of k-points changes the gradient by 10%.", "At Pt3, a coarser mesh of k-points changes the gradient by 7%.", "At Pt4, a coarser mesh of k-points changes the gradient by 25%.", "By Löwdin's projections in the DFT code, Pt1's d orbitals hold 8.93 electrons, and dxy + dx²−y² − (dxz + dyz)/2 − dz² is −0.01, with z along the axis of Vzz; Pt2's d orbitals hold 8.98 electrons, and dxy + dx²−y² − (dxz + dyz)/2 − dz² is +0.12, with z along the axis of Vzz; Pt3's d orbitals hold 8.98 electrons, and dxy + dx²−y² − (dxz + dyz)/2 − dz² is +0.11, with z along the axis of Vzz. These counts move charge from anions to cations, so they compare only between sites with like neighbours, and to about 0.03 electron. A positive imbalance makes Vzz more positive, but uneven p orbitals, which aren't counted, often outweigh it.", "The gradient at Pt1, Pt2, Pt3 and Pt4 is what is left of large parts that cancel.", "At Cu, a coarser mesh of k-points may change the gradient by up to a quarter, or by 0.04 × 10²¹ V/m² where it is small.", "We haven't compared a gradient at Pt1, Pt2, Pt3 and Pt4 with measurement, so the known error doesn't cover it.", "Where the asymmetry is near 1, Vzz's sign and axis say little."]}, "run_times": {"this_property": ["r²SCAN single point with electric field gradients (24 atoms, 512 k-points, spin-polarised): 2.5 min on 16 vCPUs (Intel Xeon).", "r²SCAN single point with electric field gradients on a coarser k-mesh as a check (24 atoms, 324 k-points, spin-polarised): 2.7 min on 16 vCPUs (Intel Xeon).", "r²SCAN single point (24 atoms, 324 k-points, spin-polarised): 54 s on 16 vCPUs (AMD EPYC).", "Together these used 97 vCPU-minutes."]}}